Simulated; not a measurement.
{"formula": "Cs3HfF7", "space_group": "Cm", "property": "Bader charges", "method": {"name": "r²SCAN, with Bader's analysis of the density", "program": "our DFT code", "known_error": "In our tests on over 100 crystals, our DFT code's and VASP's mean charges of an element differed by 0.01 e in the median, and by about 0.3 e at most, in perchlorates, where our DFT code's match a calculation with all the electrons."}, "notes": ["A Bader charge is not an oxidation state: in a salt it's usually smaller, and in an alloy it also counts how the atoms share the space.", "Our own script averages the atoms' charges, and gives any maximum of the density on a bond between two like atoms of a non-metal or metalloid to those atoms.", "The values leave out spin–orbit coupling.", "The remaining notes are on the crystal's structure and ground state.", "The gap of a halide in r²SCAN is typically 25 to 35% too narrow, by our tests."], "caution": "The crystal's structure or ground state is in some doubt; see the notes after the results.", "values": {"mean_charges_e": {"Cs": 0.93, "Hf": 2.9, "F": -0.81}, "mean_basin_volumes_Å3": {"Cs": 36.7, "Hf": 9.5, "F": 16.2}}, "structure": {"cell": {"a": 9.888, "b": 9.956, "c": 6.761, "beta": 135.44}, "sites": [["Cs", "2a", 0, 0, 0], ["Cs", "4b", -0.0336, 0.2508, 0.4469], ["Hf", "2a", 0.4817, 0, -0.0485], ["F", "2a", 0.3143, 0, 0.0242], ["F", "2a", 0.6436, 0, -0.1317], ["F", "2a", 0.7495, 0, 0.3717], ["F", "4b", 0.0429, 0.3015, 0.0852], ["F", "4b", 0.288, 0.1207, 0.599]], "relaxed_in": "r²SCAN", "starting_structure": "a calculated one from the Alexandria database"}, "ground_state": {"method": "r²SCAN", "program": "our DFT code", "energy_above_hull_meV_per_atom": 4, "magnetic_order": "none"}, "repeats": [{"of": "Bader's analysis", "report": ["The program critic2 divided VASP's r²SCAN density of our DFT code's structure among the atoms by Bader's method.", "Bader charges, in e, as each element's mean: Cs +0.93, Hf +2.82 and F −0.80."]}], "notes_on_the_results": {"notes": ["The remaining notes are on the crystal's structure and ground state.", "The crystal's relaxation moved far from the starting structure."]}, "run_times": {"this_property": ["Our DFT code, r²SCAN single point with Bader charges (11 atoms, 180 k-points): 39 s on 4 vCPUs (Intel Xeon)."]}}